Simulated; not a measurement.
{"formula": "Y2Au3Zn4Ga", "space_group": "P-4m2", "property": "relaxed structure and formation energy", "method": {"name": "r²SCAN", "program": "our DFT code", "known_error": "On alloys and other crystals with few anions or none in our tests, it missed measured formation enthalpies by 0.05 eV per atom and volumes by 1.5% on average. Its competing phases and elements may have used any of our builds. Put on one zero, their energies agreed within 0.13 meV per atom in nine of ten, but about one magnetic run in fifty ended in another state."}, "notes": ["A learned potential took the relaxation's first steps, and DFT finished it. No distortion of lower symmetry was looked for, except any that an order of spins or orbitals brings, so the crystal may be unstable against one.", "The values with spin–orbit coupling rest on a further run, with no atom moved. All the others leave it out. In our tests on six compounds, our DFT code and VASP differed by 0.01 eV per atom on average in the coupling's effect on the formation energy.", "The hull is built from a list of measured and predicted phases of these elements, in the same method. Most of those were relaxed by a learned potential and then loosely by DFT, which in a few left the potential's cell as it was.", "In our tests the cohesive energies of 22 transition metals missed by 0.4 eV per atom on average, and a compound carries its elements' errors in proportion.", "The states at the Fermi level are averaged over about 0.1 eV.", "A label such as Au1 counts that element's sites, in the structure's order.", "The formation energy is relative to hcp Y (ferromagnetic in r²SCAN, unlike the real metal; the moments lower that metal by about 40 meV per Y atom), fcc Au, hcp Zn and α-Ga.", "Our list of phases has no other structure of this formula, so none was compared."], "structure": {"cell": {"a": 4.061, "c": 11.472}, "sites": [["Y", "2g", 0, 0.5, 0.2432], ["Au", "1a", 0, 0, 0], ["Au", "2g", 0, 0.5, 0.6451], ["Zn", "1c", 0.5, 0.5, 0.5], ["Zn", "1d", 0, 0, 0.5], ["Zn", "2g", 0, 0.5, 0.8635], ["Ga", "1b", 0.5, 0.5, 0]], "relaxed_in": "r²SCAN", "before_relaxation": {"source": "a calculated one from the Alexandria database", "space_group": "P-4m2", "cell": {"a": 4.1, "c": 11.614}, "sites": [["Y", "2g", 0, 0.5, 0.2428], ["Au", "1a", 0, 0, 0], ["Au", "2g", 0, 0.5, 0.6458], ["Zn", "1c", 0.5, 0.5, 0.5], ["Zn", "1d", 0, 0, 0.5], ["Zn", "2g", 0, 0.5, 0.8632], ["Ga", "1b", 0.5, 0.5, 0]]}}, "values": {"formation_energy_eV_per_atom": -0.554, "energy_above_hull_meV_per_atom": 53, "cohesive_energy_eV_per_atom": 3.28, "band_gap_eV": 0.0, "states_at_fermi_level_per_eV_per_atom": 0.44, "unenhanced_sommerfeld_coefficient_mJ_per_K2_per_mol_of_atoms": 1.03, "density_g_per_cm3": 9.65, "volume_Å3_per_atom": 18.92, "magnetic_order": "none", "formation_energy_with_spin_orbit_eV_per_atom": -0.575, "band_gap_with_spin_orbit_eV": 0.0, "states_at_fermi_level_with_spin_orbit_per_eV_per_atom": 0.43, "dimensions_of_bonding": 3, "is_polar": false, "nearest_neighbours_Å": {"Au–Zn": 2.51, "Zn–Ga": 2.56, "Y–Zn": 3.12}, "neighbours": {"Y": "8 Zn (4 at 3.12 and 4 at 3.58 Å), 6 Au (4 at 3.14 and 2 at 3.45 Å) and 2 Ga at 3.45 Å", "Au1": "4 Zn at 2.56 Å, 4 Ga at 2.87 Å and 4 Y at 3.45 Å [distorted cuboctahedron]", "Au2": "5 Zn (1 at 2.51 and 4 at 2.63 Å) and 4 Y at 3.14 Å", "Zn1 and Zn2": "4 Au at 2.63 Å, 4 Zn at 2.87 Å and 4 Y at 3.58 Å", "Zn3": "3 Au (1 at 2.51 and 2 at 2.56 Å), 2 Ga at 2.56 Å and 4 Y at 3.12 Å", "Ga": "4 Zn at 2.56 Å, 4 Au at 2.87 Å and 4 Y at 3.45 Å [distorted cuboctahedron]"}, "lowest_mixture_of_other_formulas": [{"formula": "YAu2Zn3", "space_group": "P6/mmm", "share_of_atoms": 0.52, "formation_energy_eV_per_atom": -0.538, "structure_is_from": "OQMD"}, {"formula": "YAuGa", "space_group": "Imm2", "share_of_atoms": 0.3, "formation_energy_eV_per_atom": -0.921, "structure_is_by_analogy": true}, {"formula": "Y2Au2Zn15", "space_group": "R-3m", "share_of_atoms": 0.127, "formation_energy_eV_per_atom": -0.324, "structure_is_from": "Alexandria"}, {"formula": "AuZn3", "space_group": "Pm-3n", "share_of_atoms": 0.053, "formation_energy_eV_per_atom": -0.18, "structure_is_from": "the Materials Project"}], "energy_above_that_mixture_meV_per_atom": 53}, "notes_on_the_results": {"notes": ["No lower state came from starting with parallel or opposed spins."]}, "run_times": {"relaxation_and_ground_state": ["The learned potential PET-MAD, first guess at the structure, which DFT may not use (10 atoms): 19 s on 4 vCPUs (Intel Xeon).", "Our DFT code, r²SCAN single point, 9 runs (10 atoms): from 11 s (243 k-points, light settings) to 33 s (243 k-points, spin-polarised, light settings) on 4 vCPUs (AMD EPYC), summing to 3.0 min.", "Our DFT code, r²SCAN single point, 4 runs (20 atoms, spin-polarised, light settings): from 19 s (98 k-points) to 35 s (108 k-points) on 16 vCPUs (AMD EPYC), summing to 1.8 min.", "Our DFT code, r²SCAN relaxation (10 atoms, 196 k-points, 5 steps): 30 s on 4 vCPUs (AMD EPYC).", "Our DFT code, r²SCAN relaxation (10 atoms, 432 k-points, 5 steps): 20 s on 16 vCPUs (AMD EPYC).", "Our DFT code, r²SCAN single point with band energies (10 atoms, 256 k-points, bands at 115 k-points): 15 s on 16 vCPUs (AMD EPYC).", "Our DFT code, r²SCAN single point with density of states (10 atoms, 147 k-points, 1,176-point k-mesh for the density of states): 33 s on 4 vCPUs (AMD EPYC).", "Our DFT code, r²SCAN+SOC single point with density of states (10 atoms, 147 k-points, 1,176-point k-mesh for the density of states): 34 s on 16 vCPUs (AMD EPYC).", "Together these used 64 vCPU-minutes."]}}